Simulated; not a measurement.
{"material": "amorphous SiO₂/largely crystalline HfO₂ with an oxide layer of 75% Ti and 25% Ge", "family": "dipole layers between amorphous silica and largely crystalline hafnia", "design": {"dopant": "Ti", "codopant": "Ge", "share": 25}, "added_cations_1e14_per_cm2": {"Ge": 1.81, "Ti": 5.44}, "method": "Learned potentials made this structure. NEP89 quenched the two films, and PET-MAD relaxed them, and then, with every mass set to 25 u, melted the middle of the stack at 5000 K, held it at 3200 K for 4.5 ps, cooled it to 1400 K in 9 ps and then to 100 K, and relaxed it. r²SCAN at 500 eV (PAW, Γ point, dipole correction) then relaxed it for up to 12 steps, towards 0.12 eV/Å. Atoms tagged 0 stayed where the potentials put them, and those tagged 2 moved as one body. The undoped stacks' and crystalline oxides' values were calculated beforehand in the DFT code, with the same PAW files. A threshold shift is the vacuum step of a blank, which is the same stack with a layer of HfO₂, less this stack's.", "check_against_measurements": "This method missed its check: for six elements, differences between mean shifts were 0.32 V off, where 0.25 was allowed and predicting no change gives 0.44. That supports a large change's direction, and not its size. The other quantities are unchecked. No measured shift was compared for Ge. Measured with Ti alone, in other stacks: about +0.25 V for 1 nm of its oxide (Maeng et al., Applied Physics Letters 96, 082905, 2010).", "limits": "There is no silicon channel, gate metal or fixed charge, and the layer was put at the interface by hand. The potentials have no explicit long-range electrostatics. PET-MAD's energies favour large dipoles more than r²SCAN's do, so it probably exaggerates differences between layers. The slab's free faces can set its gap. The melt's height is fixed by an assumed volume for each oxide, which the added thickness mostly repeats.", "note": "This is one small glass. Its step scatters from glass to glass by 0.6 to 1.2 V, depending on the layer, so only the mean of many is a prediction. A state's shares are as the DFT code divides it among the atoms, and another division would give other shares.", "zero_of_the_shifts": "The blank only adds HfO₂ to HfO₂, which should shift nothing, yet its vacuum step lies 0.26 ± 0.05 V from that of the stack with no layer, for an unknown cause. So the zero of these shifts is unsure by about that much, and those from the blank were mostly more negative than the measured ones. This layer's mean shift is negative from the blank and positive from the stack with no layer, so the calculation doesn't show which way it moves a threshold.", "threshold_shift_of_all_cells_V": {"mean": -0.078, "standard_error": 0.054, "cells": 124, "mean_from_the_stack_with_no_layer": 0.187}, "r2SCAN": {"vacuum_step_hafnia_less_silica_eV": -1.811, "slab_gap_eV": 3.076, "highest_filled_state_shares": {"O": 0.95, "Si": 0.01, "Hf": 0.03, "Ti": 0.01, "Ge": 0.0}, "lowest_empty_state_shares": {"O": 0.19, "Si": 0.0, "Hf": 0.03, "Ti": 0.76, "Ge": 0.01}, "threshold_shift_V": 0.24, "largest_force_left_eV_per_angstrom": 1.019, "dopants": {"Ge": {"effective_coordination_number": 3.83, "oxygen_bond_angstrom": 1.778, "share_of_its_oxygens_on_Si": 0.0, "share_of_its_oxygens_on_Hf": 1.0}, "Ti": {"effective_coordination_number": 4.68, "oxygen_bond_angstrom": 1.914, "share_of_its_oxygens_on_Si": 0.3, "share_of_its_oxygens_on_Hf": 0.74}}, "Si_O_Si_bridges": 45, "oxygens_on_one_Si": 7, "O_O_bonds": 0}, "structure_from_the_learned_potentials": {"cell_angstrom": [10.5, 10.5, 29.0], "elements": "O Si Si O O Si Si O O Si O O O O O O Si Si O O O O O Si O O O O O Si O O Si Si Si O O O O O Si O Si O O Si O Si O O O O O O Si Si Si O Si O Si O O O O O Si Si Si O O O O O O O Hf O O Hf Hf O Hf O Hf O O Hf O O O Hf O O Hf O Hf O O Hf O O O O Hf O O O Hf Hf O O O Hf O Hf O Hf O O O Hf O Hf O Hf O O O Hf O O Hf O O Hf O Hf O O O Hf O O O Ti O Ti O O O Ge O Ti O O Ti O Ti O O O Ti O O O Ge O", "tags": "011101101001001000001100111100000101100011010011010001100011010011011000122121121211212112122221111211222212211222212111211221121211122122112122111111111111111111111111", "positions_angstrom": [[3.617, 1.126, 7.454], [7.703, 3.782, 13.284], [6.919, 1.755, 11.157], [8.156, 1.123, 10.33], [2.63, 7.328, 5.627], [8.203, 7.745, 12.382], [1.466, 1.458, 10.911], [6.095, 4.151, 5.864], [7.48, 9.04, 11.759], [1.507, 3.139, 6.25], [9.418, 0.23, 6.081], [2.089, 8.318, 10.101], [2.141, 4.634, 6.011], [0.182, 6.115, 6.073], [6.186, 2.871, 10.222], [10.441, 2.784, 5.918], [6.279, 2.517, 6.054], [1.749, 6.162, 6.403], [7.219, 9.412, 6.933], [8.988, 1.961, 8.004], [1.978, 0.078, 11.639], [7.435, 2.334, 12.582], [2.459, 2.173, 5.353], [8.832, 9.543, 7.034], [5.594, 6.297, 10.997], [4.827, 8.709, 11.13], [9.305, 7.8, 13.592], [0.234, 8.619, 11.87], [9.32, 8.074, 6.637], [2.61, 7.685, 8.723], [4.846, 8.746, 6.394], [6.202, 2.205, 7.653], [6.778, 5.261, 6.855], [5.914, 9.578, 12.034], [9.443, 6.507, 7.009], [0.239, 1.096, 9.912], [4.586, 6.535, 13.643], [1.699, 2.822, 7.845], [9.465, 6.393, 8.64], [7.808, 2.2, 5.603], [0.494, 7.639, 13.205], [8.7, 6.81, 11.124], [3.26, 8.761, 6.17], [0.73, 6.118, 12.763], [5.09, 1.649, 5.338], [9.194, 1.832, 6.379], [2.757, 1.79, 9.974], [1.793, 8.992, 11.548], [9.324, 9.931, 8.532], [0.13, 4.87, 10.593], [3.969, 6.852, 9.036], [2.619, 8.9, 7.648], [6.53, 4.688, 8.354], [9.137, 4.282, 12.755], [5.728, 6.026, 12.604], [3.077, 2.262, 8.481], [6.088, 8.315, 7.3], [6.265, 6.781, 6.81], [9.68, 5.997, 10.17], [1.017, 2.61, 11.936], [3.602, 1.123, 5.823], [7.743, 3.971, 14.917], [8.343, 5.433, 6.51], [1.749, 6.509, 8.011], [5.854, 0.586, 11.48], [1.194, 7.957, 17.959], [5.746, 3.326, 8.731], [9.304, 0.92, 9.229], [5.1, 7.532, 10.04], [5.972, 8.356, 8.933], [3.092, 10.142, 5.32], [4.138, 3.494, 8.581], [9.489, 2.409, 16.544], [0.188, 7.852, 21.656], [0.237, 9.603, 23.611], [1.35, 9.617, 19.976], [1.603, 9.601, 22.136], [9.21, 9.561, 20.02], [6.464, 8.075, 18.044], [6.852, 2.595, 22.155], [10.365, 7.916, 19.492], [5.44, 0.85, 21.666], [7.548, 6.301, 17.896], [9.125, 6.367, 16.345], [9.443, 4.346, 23.247], [3.33, 0.412, 17.877], [8.295, 9.599, 23.676], [10.14, 4.51, 19.469], [5.891, 4.932, 17.867], [7.963, 4.344, 21.868], [8.456, 4.339, 17.971], [6.851, 6.096, 22.154], [3.038, 9.6, 23.671], [8.297, 6.099, 23.676], [1.602, 2.6, 22.134], [6.637, 9.297, 20.169], [5.168, 7.746, 19.598], [4.342, 3.855, 15.44], [8.997, 8.374, 17.871], [6.855, 9.597, 22.15], [4.075, 9.653, 19.923], [4.142, 2.232, 19.617], [5.481, 2.595, 23.627], [5.436, 4.344, 21.668], [1.601, 6.102, 22.136], [2.718, 7.852, 21.852], [9.306, 2.635, 19.696], [7.966, 7.847, 21.863], [9.442, 7.848, 23.246], [5.018, 4.313, 19.548], [6.514, 6.135, 19.954], [5.437, 7.84, 21.668], [8.296, 2.594, 23.68], [9.444, 0.848, 23.245], [5.482, 6.093, 23.627], [2.513, 2.263, 18.272], [0.186, 4.35, 21.655], [7.646, 2.363, 18.306], [2.497, 4.251, 13.436], [0.618, 4.678, 17.717], [0.239, 2.601, 23.612], [9.546, 8.384, 15.847], [6.618, 2.922, 19.967], [4.185, 4.349, 23.248], [5.481, 9.597, 23.617], [2.435, 6.098, 18.214], [1.208, 6.084, 19.907], [2.72, 0.849, 21.85], [0.871, 0.8, 17.976], [4.185, 7.848, 23.248], [3.622, 7.88, 18.188], [3.918, 6.047, 19.75], [10.234, 0.851, 19.638], [2.716, 4.353, 21.852], [0.238, 6.099, 23.613], [5.972, 7.932, 14.98], [0.191, 0.855, 21.654], [4.186, 0.848, 23.247], [6.291, 0.631, 18.622], [1.359, 2.506, 19.91], [7.968, 0.847, 21.86], [9.616, 4.421, 16.13], [3.039, 2.6, 23.663], [3.039, 6.102, 23.668], [2.365, 8.148, 12.839], [2.598, 9.408, 18.527], [1.808, 2.333, 16.176], [2.478, 4.062, 15.13], [6.968, 6.993, 13.18], [9.146, 6.28, 19.441], [6.314, 4.558, 12.828], [0.298, 1.283, 16.342], [6.43, 2.677, 16.793], [5.975, 4.234, 16.029], [10.363, 10.267, 15.652], [7.662, 8.797, 15.514], [2.928, 7.234, 14.59], [2.566, 5.873, 15.901], [7.701, 9.586, 18.714], [0.434, 4.145, 14.702], [5.598, 9.351, 13.571], [0.927, 7.815, 14.795], [0.531, 4.282, 12.694], [6.468, 6.19, 15.937], [3.258, 4.16, 18.224], [3.964, 8.235, 15.511], [4.985, 0.682, 19.786], [8.684, 0.609, 18.209]]}, "structure_after_r2SCAN": {"cell_angstrom": [10.5, 10.5, 29.0], "elements": "O Si Si O O Si Si O O Si O O O O O O Si Si O O O O O Si O O O O O Si O O Si Si Si O O O O O Si O Si O O Si O Si O O O O O O Si Si Si O Si O Si O O O O O Si Si Si O O O O O O O Hf O O Hf Hf O Hf O Hf O O Hf O O O Hf O O Hf O Hf O O Hf O O O O Hf O O O Hf Hf O O O Hf O Hf O Hf O O O Hf O Hf O Hf O O O Hf O O Hf O O Hf O Hf O O O Hf O O O Ti O Ti O O O Ge O Ti O O Ti O Ti O O O Ti O O O Ge O", "tags": "011101101001001000001100111100000101100011010011010001100011010011011000122121121211212112122221111211222212211222212111211221121211122122112122111111111111111111111111", "positions_angstrom": [[3.617, 1.126, 7.454], [7.442, 3.677, 12.955], [6.796, 1.566, 11.036], [8.001, 0.908, 10.212], [2.63, 7.328, 5.627], [7.802, 7.515, 12.13], [1.44, 1.436, 10.861], [6.095, 4.151, 5.864], [7.129, 8.888, 11.669], [1.507, 3.139, 6.25], [9.418, 0.23, 6.081], [1.956, 8.391, 9.988], [2.141, 4.634, 6.011], [0.182, 6.115, 6.073], [6.129, 2.777, 10.192], [10.441, 2.784, 5.918], [6.279, 2.517, 6.054], [1.749, 6.162, 6.403], [7.219, 9.412, 6.933], [8.988, 1.961, 8.004], [1.943, 0.093, 11.645], [7.444, 2.186, 12.377], [2.459, 2.173, 5.353], [8.832, 9.543, 7.034], [5.541, 6.228, 10.84], [4.58, 8.645, 11.06], [9.02, 7.63, 13.193], [0.013, 8.84, 11.68], [9.32, 8.074, 6.637], [2.61, 7.685, 8.723], [4.846, 8.746, 6.394], [6.202, 2.205, 7.653], [6.778, 5.261, 6.855], [5.628, 9.484, 12.027], [9.443, 6.507, 7.009], [0.158, 1.115, 9.948], [4.252, 6.28, 13.3], [1.699, 2.822, 7.845], [9.465, 6.393, 8.64], [7.808, 2.2, 5.603], [0.143, 7.562, 12.678], [8.204, 6.639, 10.831], [3.26, 8.761, 6.17], [0.153, 6.299, 11.552], [5.09, 1.649, 5.338], [9.194, 1.832, 6.379], [2.741, 1.764, 9.961], [1.603, 9.054, 11.399], [9.324, 9.931, 8.532], [-0.541, 4.334, 10.35], [3.969, 6.852, 9.036], [2.619, 8.9, 7.648], [6.53, 4.688, 8.354], [8.785, 4.482, 12.595], [5.495, 5.83, 12.401], [3.077, 2.262, 8.481], [6.088, 8.315, 7.3], [6.265, 6.781, 6.81], [9.539, 5.895, 10.213], [1.017, 2.619, 11.882], [3.602, 1.123, 5.823], [7.352, 3.691, 14.573], [8.343, 5.433, 6.51], [1.749, 6.509, 8.011], [5.659, 0.506, 11.486], [0.218, 7.72, 17.136], [5.746, 3.326, 8.731], [9.252, 0.896, 9.207], [5.077, 7.531, 9.992], [5.972, 8.356, 8.933], [3.092, 10.142, 5.32], [4.138, 3.494, 8.581], [9.026, 1.912, 15.786], [-0.516, 7.386, 20.948], [-0.468, 9.137, 22.903], [0.638, 9.149, 19.29], [0.898, 9.135, 21.428], [8.511, 9.114, 19.317], [5.588, 7.685, 17.184], [6.147, 2.128, 21.446], [9.621, 7.399, 18.866], [4.736, 0.383, 20.958], [6.994, 5.758, 17.358], [8.748, 5.891, 15.799], [8.739, 3.88, 22.538], [2.694, -0.015, 17.234], [7.591, 9.133, 22.968], [9.531, 3.898, 18.836], [5.394, 4.184, 17.245], [7.258, 3.878, 21.16], [7.929, 3.83, 17.315], [6.147, 5.63, 21.446], [2.334, 9.133, 22.962], [7.593, 5.633, 22.968], [0.898, 2.134, 21.425], [5.936, 8.824, 19.418], [4.422, 7.338, 18.862], [3.836, 3.441, 14.648], [8.108, 7.622, 17.452], [6.15, 9.13, 21.442], [3.362, 9.207, 19.238], [3.438, 1.771, 18.977], [4.777, 2.129, 22.918], [4.732, 3.878, 20.96], [0.897, 5.635, 21.428], [2.013, 7.386, 21.144], [8.567, 2.094, 19.027], [7.262, 7.38, 21.154], [8.737, 7.382, 22.538], [4.366, 3.77, 18.865], [5.884, 5.765, 19.196], [4.733, 7.374, 20.959], [7.592, 2.128, 22.971], [8.739, 0.382, 22.537], [4.778, 5.627, 22.919], [1.838, 1.827, 17.597], [-0.518, 3.884, 20.946], [6.946, 1.886, 17.59], [1.963, 4.908, 12.983], [0.12, 4.108, 17.15], [-0.466, 2.135, 22.904], [9.248, 7.856, 15.435], [5.936, 2.397, 19.294], [3.48, 3.883, 22.54], [4.776, 9.131, 22.909], [1.822, 5.518, 17.627], [0.575, 5.691, 19.24], [2.015, 0.383, 21.142], [0.245, 0.338, 17.325], [3.48, 7.382, 22.54], [2.709, 7.427, 17.635], [3.334, 5.552, 19.043], [9.525, 0.344, 18.928], [2.011, 3.887, 21.144], [-0.467, 5.633, 22.904], [5.557, 7.675, 14.9], [-0.514, 0.388, 20.946], [3.482, 0.382, 22.538], [5.575, 0.197, 17.902], [0.63, 2.144, 19.225], [7.264, 0.381, 21.151], [9.204, 3.956, 15.534], [2.335, 2.134, 22.955], [2.335, 5.636, 22.959], [2.02, 7.948, 12.538], [1.796, 9.029, 17.799], [1.33, 1.889, 15.543], [2.042, 3.88, 14.517], [6.684, 6.757, 13.072], [8.549, 5.66, 18.925], [5.974, 4.311, 12.567], [-0.153, 0.81, 15.598], [5.904, 2.111, 15.926], [5.48, 3.74, 15.368], [10.096, 9.736, 14.974], [7.334, 8.448, 15.268], [2.553, 6.794, 14.102], [2.138, 5.435, 15.544], [6.992, 9.104, 17.95], [0.119, 3.776, 14.155], [5.259, 9.175, 13.538], [0.549, 7.166, 14.23], [0.194, 4.253, 12.176], [5.968, 5.726, 15.497], [2.703, 3.667, 17.55], [3.423, 7.847, 15.126], [4.28, 0.214, 19.076], [7.994, 0.115, 17.461]]}, "run_times": ["melt and quench of 2 cells with the learned potential PET-MAD, 64 runs (168 atoms): 2,078 to 5,121 s each on 4 vCPUs (AMD EPYC, Intel Xeon).", "r²SCAN relaxation, 128 runs (168 atoms): 101 to 669 s each on 16 vCPUs (AMD EPYC, Intel Xeon).", "HSE06 single point, 4 runs (168 atoms): 376 to 597 s each on 16 vCPUs (AMD EPYC)."]}